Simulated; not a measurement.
{"formula": "CdSeCl", "space_group": "P2/m", "property": "effective masses", "method": {"name": "r²SCAN+rVV10 without spin–orbit coupling or phonons, as the bare bands' conductivity masses, averaged over each edge's carriers at 300 K", "program": "The DFT code and BoltzTraP2 26.3.1", "known_error": "In our tests against HSE06 with spin–orbit coupling, r²SCAN's mean masses were 8% off for the electrons of 12 semiconductors and 13% off for the holes of nine, which were mostly too light."}, "notes": ["A carrier's mass is the harmonic mean over directions.", "The distance to the next band is the least at one k-point, among the states within 0.1 eV of the edge.", "Coordinates of k are in the reciprocal axes of the conventional cell.", "The remaining notes are on the crystal's structure and ground state.", "The gap in r²SCAN+rVV10 is typically 20 to 30% too narrow, by our tests."], "structure": {"cell": {"a": 5.505, "b": 4.226, "c": 7.071, "beta": 98.45}, "sites": [["Cd", "2m", 0.1939, 0, 0.291], ["Se", "2n", 0.2112, 0.5, 0.0699], ["Cl", "2m", 0.2796, 0, 0.6519]], "relaxed_in": "r²SCAN+rVV10", "starting_structure": "a calculated one from the Alexandria database"}, "values": {"electron_mass_mₑ": 0.46, "electron_masses_by_direction_mₑ": {"along b": 0.41, "at 3° from [101]": 0.46, "at 18° from [10−1]": 0.54}, "electron_density_of_states_mass_mₑ": 0.7, "effective_density_of_conduction_states_at_300_K_per_cm3": 1.5e+19, "conduction_bottom_at": "near k = (0.24, 0, 0.12)", "distance_to_the_next_conduction_band_eV": 1.19, "hole_mass_mₑ": 0.69, "hole_masses_by_direction_mₑ": {"along b": 0.3, "at 2° from the normal to the bc plane": 1.3, "at 2° from c": 5.8}, "hole_density_of_states_mass_mₑ": 1.5, "effective_density_of_valence_states_at_300_K_per_cm3": 4.5e+19, "valence_top_at": "zone-boundary point k = (0, 0, 0.5)", "distance_to_the_next_valence_band_eV": 0.15}, "ground_state": {"method": "r²SCAN+rVV10", "program": "dft", "energy_above_hull_meV_per_atom": 74, "magnetic_order": "none"}, "run_times": {"this_property": ["r²SCAN+rVV10 single point with band energies, 2 runs (6 atoms, 60 k-points): 9 s (bands at 1 k-point) and 14 s (bands at 95 k-points) on 4 vCPUs (Intel Xeon).", "r²SCAN+rVV10 single point with band energies, 4 runs (6 atoms, 60 k-points): from 7 s (bands at 278 k-points) to 10 s (bands at 320 k-points) on 16 vCPUs (Intel Xeon), summing to 32 s.", "BoltzTraP2, band interpolation and Boltzmann transport (6 atoms, 3 bands, 582 irreducible k-points): 5 s on 4 vCPUs (AMD EPYC).", "Together these used 10 vCPU-minutes."]}}